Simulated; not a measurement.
{"fragment": "SiBr2Cl2", "formula": "SiBr2Cl2", "face": "ZrSi₂(021)", "about": "Part of a network of reactions for the thermal atomic layer deposition of ZrSi2 on itself. The slab was cut from the crystal at rev-vdW-DF2's lattice (a = 3.698, b = 14.789, c = 3.674 Å), and is 8.9 Å thick, with its lowest 56% of atoms held and Si outermost. In rev-vdW-DF2 it had the lowest surface energy, by only 2.8%, of 36 endings of 9 low-index faces that aren't polar, each in its smallest cell, at chemical potentials midway between those of the film's equilibria with its two neighbouring solids. In rev-vdW-DF2's tests of this slab with Cl, CO and an adatom, a finer k-mesh than the energies' moved an energy of adsorption by up to 0.02 eV (1.3%), a wider cell (where the site was the same) by 0.03 eV (2.3%), and more held layers by 0.10 eV (7.1%), where the percentages are of those energies' mean size. By rev-vdW-DF2's static energies this ending would take up more Si even at the film's Si-poor limit, so a lone fragment here binds to a face that would probably be partly covered.", "method": "Plane-wave PAW DFT. rev-vdW-DF2 made the structures and vibrations, from starts that learned potentials proposed, and r²SCAN+rVV10, optB88-vdW and RPBE are single points on those structures. optB88-vdW is close kin to rev-vdW-DF2, so their agreement shows little, and RPBE has no dispersion, so it binds large fragments too weakly. A star marks what is adsorbed. Each fragment is alone in its cell on a clean face, where a film that grows is crowded and rough. Energies are electronic, with no zero-point energy unless they say so. The slab is Zr18Si36, with its lowest 30 atoms held, in a cell of 0.92 nm² by 27.5 Å, with a dipole correction. Its k-mesh is 2×2 shifted for structures and 3×3 for energies, which are extrapolated from a Gaussian smearing of 0.2 eV. Each energy had a search for lower electronic states. rev-vdW-DF2's also tested for a magnet, and the other methods have spin only where it found one. Free molecules and solids were relaxed in rev-vdW-DF2 too, in cells and meshes of their own, and each method has one cutoff for them and the slab. Atoms count as bonded within 1.22 times the sum of their covalent radii plus 0.1 Å, and hollows of different stacking aren't told apart. Wavenumbers are with the slab held still, so by the reduced mass the stretch of a bond to one of its atoms is too low, by up to about half where that atom is much the lighter.", "search": "The learned potential PET-MAD relaxed 112 starts, which were made by bringing the free molecule down onto the face, so a form that lies behind a barrier isn't among them. It then tried 96 changes to the lowest. Another learned potential relaxed 144 more starts. DFT relaxed 5 of the proposed structures.", "known_errors": ["Against 9 binding energies of H, O and small molecules on Ru, Rh and Ir, derived from measurements, the mean absolute error was 0.33 eV (29% of the mean size) in rev-vdW-DF2, 0.49 (43%) in r²SCAN+rVV10, 0.33 (29%) in optB88-vdW and 0.29 (25%) in RPBE. In rev-vdW-DF2, all of them were too strong. RPBE's error is mostly that of NH₃ and two alkanes, which it binds too weakly or not at all. In rev-vdW-DF2, 7 differences between them of over 0.2 eV (0.61 on average) were 25% off, and 100% had the right sign. So rev-vdW-DF2 missed our pass mark (0.2 eV and 25%, with differences under 50% off and 85% right in sign). Trends between faces are barely tested. No measured case had a halogen, a precursor or a large ligand, or was on Mo or a compound.", "A random 75 early fragments were searched again, about three times as hard and from another seed. In rev-vdW-DF2 that found a state over 0.1 eV lower (3% of a mean formation energy) in 6 of them, by at most 0.8 eV. The larger ones among them had had about 50 to 65 starts on PET-MAD, where later ones have 112."], "adsorption_energy_eV": {"reaction": "SiBr2Cl2(g) → SiBr2Cl2*", "rev-vdW-DF2": -0.45, "r²SCAN+rVV10": -0.46, "optB88-vdW": -0.56, "RPBE": 0.33, "range": "0.89 eV, 198% of their mean size (0.11 eV without RPBE)", "signs": "differ, but only by RPBE's"}, "formation_energy_eV": {"reaction": "2 HCl(g) + SiH4(g) + 2 HBr(g) → SiBr2Cl2* + 4 H2(g)", "rev-vdW-DF2": -3.52, "r²SCAN+rVV10": -3.68, "optB88-vdW": -3.73, "RPBE": -2.36, "range": "1.37 eV, 41% of their mean size (0.21 eV without RPBE)", "signs": "agree"}, "desorption": {"about": "Whole, by detailed balance with an ideal gas, assuming that every collision sticks with no barrier, on 15 sites a nm². It may react sooner. The adsorbate's atoms vibrate harmonically on a rigid slab, with imaginary modes and those under 50 cm⁻¹ raised to that, which understates the entropy of what is loosely bound.", "°C": [200, 300, 400], "rev-vdW-DF2_zero_point_change_on_adsorbing_eV": 0.02, "free_energy_of_adsorption_at_10_Pa_eV": {"rev-vdW-DF2": [0.85, 1.1, 1.36], "r²SCAN+rVV10": [0.84, 1.1, 1.35], "optB88-vdW": [0.74, 0.99, 1.25]}, "log10_rate_constant_per_s": {"rev-vdW-DF2": [12.7, 13.4, 13.8], "r²SCAN+rVV10": [12.7, 13.3, 13.7], "optB88-vdW": [11.5, 12.4, 12.9], "range": [1.2, 1.0, 0.9]}, "unbound_at_this_structure_or_too_weakly_bound_for_a_rate_in": ["RPBE"]}, "in_rev-vdW-DF2": {"bonded": "no bond to the slab", "bonds_to_the_slab_Å": "none, and the nearest contact is 3.68 Å", "own_bonds_Å": {"Cl1–Si2": 2.04, "Si2–Cl3": 2.04, "Si2–Br4": 2.22, "Si2–Br5": 2.21}, "bader_charge_e": -0.06, "bader_charges_e": {"Cl1": -0.71, "Si2": 2.67, "Cl3": -0.73, "Br4": -0.65, "Br5": -0.64}, "work_function_eV": {"clean": 4.95, "with_it": 4.65}, "largest_move_of_a_slab_atom_Å": 0.05, "wavenumbers_cm-1": "11 18 23 26 33 34 101 111 158 165 167 296 454 535 580", "poses_and_their_eV_above_it_on_the_structures_mesh": [["no bond to the slab", 0.0], ["no bond to the slab", 0.02]], "structure_Å": "Cl1 0.00 0.00 5.54; Si2 0.10 -0.16 3.51; Cl3 1.73 -1.27 3.00; Br4 0.29 1.88 2.64; Br5 -1.74 -1.15 2.76"}, "run_times": ["a search for a fragment's poses with the learned potential PET-MAD (59 atoms): 500 s on 16 vCPUs (Intel Xeon).", "relaxations with a learned potential, and not DFT (59 atoms): 13 s on one shared H100.", "rev-vdW-DF2 relaxation of a slab, 6 runs (54 to 59 atoms): 18 to 336 s each on 16 vCPUs (AMD EPYC, Intel Xeon).", "rev-vdW-DF2 single point on a slab, with a search for lower electronic states, 3 runs (54 to 59 atoms): 10 to 330 s each on 16 vCPUs (AMD EPYC, Intel Xeon).", "r²SCAN+rVV10 single point on a slab, with a search for lower electronic states, 2 runs (54 to 59 atoms): 227 to 267 s each on 16 vCPUs (Intel Xeon).", "optB88-vdW single point on a slab, with a search for lower electronic states, 2 runs (54 to 59 atoms): 75 to 79 s each on 16 vCPUs (Intel Xeon).", "RPBE single point on a slab, with a search for lower electronic states, 2 runs (54 to 59 atoms): 16 to 42 s each on 16 vCPUs (AMD EPYC, Intel Xeon).", "rev-vdW-DF2 force constants of an adsorbate by finite differences in the DFT code (59 atoms): 696 s on 16 vCPUs (Intel Xeon)."]}